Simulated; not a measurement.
{"formula": "SrHgRe2O8", "space_group": "C2/m", "property": "Bader charges", "method": {"name": "r²SCAN+rVV10, with Bader's analysis of the density", "program": "our DFT code", "known_error": "In our tests on over 100 crystals, our DFT code's and VASP's mean charges of an element differed by 0.01 e in the median, and by about 0.3 e at most, in perchlorates, where our DFT code's match a calculation with all the electrons."}, "notes": ["Sites are numbered by element in the order of the structure's list, and are given only where an element's atoms differ by 0.05 e or more.", "A Bader charge is not an oxidation state: in a salt it's usually smaller, and in an alloy it also counts how the atoms share the space.", "Our own script averages the atoms' charges, and gives any maximum of the density on a bond between two like atoms of a non-metal or metalloid to those atoms.", "The values leave out spin–orbit coupling.", "The remaining notes are on the crystal's structure and ground state.", "The gap in r²SCAN+rVV10 is typically 20 to 30% too narrow, by our tests."], "caution": "The crystal's structure or ground state is in some doubt; see the notes after the results.", "structure": {"cell": {"a": 11.269, "b": 6.518, "c": 7.187, "beta": 89.65}, "sites": [["Sr", "2a", 0, 0, 0], ["Hg", "2c", 0, 0, 0.5], ["Re", "4i", 0.3344, 0, 0.7417], ["O", "4i", 0.1889, 0, 0.8214], ["O", "4i", 0.336, 0, 0.504], ["O", "8j", 0.0938, 0.283, 0.1769]], "relaxed_in": "r²SCAN+rVV10", "starting_structure": "a calculated one from the Alexandria database"}, "values": {"mean_charges_e": {"Sr": 1.72, "Hg": 0.1, "Re": 2.95, "O": -0.97}, "charges_of_unlike_sites_e": {"O1": -1.0, "O2": -0.86, "O3": -1.0}, "mean_basin_volumes_Å3": {"Sr": 17.3, "Hg": 38.8, "Re": 12.4, "O": 20.0}}, "ground_state": {"method": "r²SCAN+rVV10", "program": "our DFT code", "energy_above_hull_meV_per_atom": 93, "magnetic_order": "none"}, "notes_on_the_results": {"notes": ["The basins leave out 9% of the cell, where the density is under 0.001 electrons per bohr³.", "The remaining notes are on the crystal's structure and ground state.", "The crystal's structure is within 0.1 Å of space group P-3m1.", "The crystal's strongest bonds, judged by their lengths, formed layers before its relaxation, and now form a three-dimensional network."]}, "run_times": {"this_property": ["Our DFT code, r²SCAN+rVV10 single point with Bader charges (12 atoms, 144 k-points): 13 s on 16 vCPUs (Intel Xeon)."]}}